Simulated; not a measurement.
{"formula": "Ba2Pd3AgGa4", "space_group": "P-4m2", "property": "electric field gradients and quadrupole couplings", "method": {"name": "r²SCAN", "program": "our DFT code", "known_error": "In our tests on 74 crystals, 83 quadrupole couplings of various elements lay typically 10% from the measured ones, and within 25% four times in five, though small ones can be far off."}, "notes": ["The gradients are for atoms at rest. Vzz is the tensor's principal value of largest size. A coupling is the size of eQVzz/h, for the isotope's tabulated quadrupole moment Q (Stone, IAEA, INDC(NDS)-0833, 2021). A site's number counts its element's sites in the structure's order."], "caution": "Some of these results are doubtful; see the notes after them.", "values": {"sites": {"Ba": {"Vzz_1e21_V_per_m2": 0.76, "asymmetry": 0.21, "isotope": "137Ba", "quadrupole_coupling_size_MHz": 4.33, "highest_NQR_line_MHz": 2.18}, "Pd1": {"Vzz_1e21_V_per_m2": 8.1, "asymmetry": 0.0, "isotope": "105Pd", "quadrupole_coupling_size_MHz": 129, "highest_NQR_line_MHz": 38.8}, "Pd2": {"Vzz_1e21_V_per_m2": -3.8, "asymmetry": 0.02, "isotope": "105Pd", "quadrupole_coupling_size_MHz": 60.7, "highest_NQR_line_MHz": 18.2}, "Ag": {"Vzz_1e21_V_per_m2": 9.71, "asymmetry": 0.0}, "Ga1": {"Vzz_1e21_V_per_m2": 0.81, "asymmetry": 0.0, "Vzz_axis": "along c", "isotope": "69Ga", "quadrupole_coupling_size_MHz": 3.34, "highest_NQR_line_MHz": 1.67}, "Ga2": {"Vzz_1e21_V_per_m2": 0.33, "asymmetry": 0.0, "Vzz_axis": "along c", "isotope": "69Ga", "quadrupole_coupling_size_MHz": 1.36, "highest_NQR_line_MHz": 0.68}, "Ga3": {"Vzz_1e21_V_per_m2": -1.95, "asymmetry": 0.6, "Vzz_axis": "along c (towards a neighbouring Pd)", "isotope": "69Ga", "quadrupole_coupling_size_MHz": 8.05, "highest_NQR_line_MHz": 4.26}}}, "structure": {"cell": {"a": 4.592, "c": 10.306}, "sites": [["Ba", "2g", 0, 0.5, 0.2494], ["Pd", "1a", 0, 0, 0], ["Pd", "2g", 0, 0.5, 0.6211], ["Ag", "1b", 0.5, 0.5, 0], ["Ga", "1c", 0.5, 0.5, 0.5], ["Ga", "1d", 0, 0, 0.5], ["Ga", "2g", 0, 0.5, 0.8783]], "relaxed_in": "r²SCAN", "starting_structure": "a calculated one from the Alexandria database"}, "ground_state": {"method": "r²SCAN", "program": "our DFT code", "energy_above_hull_meV_per_atom": 53, "magnetic_order": "none"}, "notes_on_the_results": {"notes": ["At Ga2, a coarser mesh of k-points changes the gradient by 18%.", "By Löwdin's projections, Ga1's p orbital along the axis of Vzz holds 0.65 electrons, and the two across it 0.66 each on average; Ga2's p orbital along the axis of Vzz holds 0.65 electrons, and the two across it 0.66 each on average; Ga3's p orbital along the axis of Vzz holds 0.76 electrons, and the two across it 0.72 each on average. These counts move charge from anions to cations, so they compare only between sites with like neighbours, and to about 0.03 electron. In our tests an imbalance of under 0.2 electron followed the gradient poorly.", "The gradient at Pd1 and Pd2 is what is left of large parts that cancel. In our repeats of gradients over 0.3 × 10²¹ V/m² that passed our other checks, our DFT code's and VASP's sizes differed by over a quarter at 3 of 36 sites of Pd and 12 of 55 of Pt.", "At Ba, Pd1, Pd2 and Ag, a coarser mesh of k-points may change the gradient by up to a quarter, or by 0.04 × 10²¹ V/m² where it is small."]}, "run_times": {"this_property": ["Our DFT code, r²SCAN single point with electric field gradients, 2 runs (10 atoms): 14 s (968 k-points) and 30 s (1,800 k-points) on 16 vCPUs (AMD EPYC).", "Our DFT code, r²SCAN single point (10 atoms, 384 k-points): 44 s on 4 vCPUs (AMD EPYC).", "Together these used 15 vCPU-minutes."]}}